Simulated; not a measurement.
{"formula": "Cs3As2Br9", "space_group": "P-3m1", "property": "electric field gradients and quadrupole couplings", "method": {"name": "r²SCAN+rVV10", "program": "dft", "known_error": "In our tests on 74 crystals, 83 quadrupole couplings of various elements lay typically 10% from the measured ones, and within 25% four times in five, though small ones can be far off."}, "notes": ["The gradients are for atoms at rest. Vzz is the tensor's principal value of largest size. A coupling is the size of eQVzz/h, for the isotope's tabulated quadrupole moment Q (Stone, IAEA, INDC(NDS)-0833, 2021). A site's number counts its element's sites in the structure's order.", "The remaining notes are on the crystal's structure and ground state.", "The gap of a halide in r²SCAN+rVV10 is typically 25 to 35% too narrow, by our tests."], "values": {"sites": {"Cs1": {"Vzz_1e21_V_per_m2": 1.73, "asymmetry": 0.0, "isotope": "133Cs", "quadrupole_coupling_size_MHz": 0.144, "highest_NQR_line_MHz": 0.031}, "Cs2": {"Vzz_1e21_V_per_m2": -0.84, "asymmetry": 0.0, "isotope": "133Cs", "quadrupole_coupling_size_MHz": 0.07, "highest_NQR_line_MHz": 0.015}, "As": {"Vzz_1e21_V_per_m2": -3.01, "asymmetry": 0.0, "isotope": "75As", "quadrupole_coupling_size_MHz": 22.7, "highest_NQR_line_MHz": 11.3}, "Br1": {"Vzz_1e21_V_per_m2": 32.4, "asymmetry": 0.01, "Vzz_axis": "towards a neighbouring As", "isotope": "79Br", "quadrupole_coupling_size_MHz": 242, "highest_NQR_line_MHz": 121}, "Br2": {"Vzz_1e21_V_per_m2": 41.4, "asymmetry": 0.01, "Vzz_axis": "towards a neighbouring As", "isotope": "79Br", "quadrupole_coupling_size_MHz": 309, "highest_NQR_line_MHz": 154}}}, "structure": {"cell": {"a": 7.634, "c": 9.359}, "sites": [["Cs", "1a", 0, 0, 0], ["Cs", "2d", "1/3", "2/3", 0.3245], ["As", "2d", "1/3", "2/3", 0.8114], ["Br", "3e", 0.5, 0, 0], ["Br", "6i", 0.1735, 0.8265, 0.6674]], "relaxed_in": "r²SCAN+rVV10", "starting_structure": "a calculated one, made by putting other elements into a structure from the Materials Project or the Crystallography Open Database and relaxing it with the learned potential PET-OMat"}, "ground_state": {"method": "r²SCAN+rVV10", "program": "dft", "energy_above_hull_meV_per_atom": 0, "magnetic_order": "none"}, "notes_on_the_results": {"notes": ["By Löwdin's projections, Br1's p orbital along the axis of Vzz holds 1.59 electrons, and the two across it 1.88 each on average; Br2's p orbital along the axis of Vzz holds 1.49 electrons, and the two across it 1.88 each on average. These counts move charge from anions to cations, so they compare only between sites with like neighbours, and to about 0.03 electron. In our tests such counts followed large changes of a gradient, but not always those of about 10%."]}, "run_times": {"this_property": ["r²SCAN+rVV10 single point with electric field gradients (14 atoms, 100 k-points): 45 s on 4 vCPUs (Intel Xeon).", "r²SCAN+rVV10 single point (14 atoms, 100 k-points): 54 s on 4 vCPUs (Intel Xeon).", "Together these used 6.6 vCPU-minutes."]}}